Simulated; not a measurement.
{"formula": "AgSnSe", "space_group": "P2_1/c", "property": "electric field gradients and quadrupole couplings", "method": {"name": "r²SCAN+rVV10", "program": "dft", "known_error": "In our tests on 74 crystals, 83 quadrupole couplings of various elements lay typically 10% from the measured ones, and within 25% four times in five, though small ones can be far off."}, "notes": ["The gradients are for atoms at rest. Vzz is the tensor's principal value of largest size.", "Spin–orbit coupling is left out, which can move the gradients at and beside Sn. In our tests it moved some heavy elements' by next to nothing, and Bi's in Bi₂Se₃ by over half."], "caution": "Some of these results are doubtful; see the notes after them.", "structure": {"cell": {"a": 7.013, "b": 6.925, "c": 7.01, "beta": 119.81}, "sites": [["Ag", "4e", 0.2339, 0.2484, 0.2587], ["Sn", "4e", 0.4004, 0.6128, 0.7488], ["Se", "4e", 0.1496, 0.6203, 0.3025]], "relaxed_in": "r²SCAN+rVV10", "starting_structure": "a calculated one from the Alexandria database"}, "values": {"sites": {"Ag": {"Vzz_1e21_V_per_m2": 10.3, "asymmetry": 0.26, "Vzz_axis": "at 85° to its shortest bond (to Se)"}, "Sn": {"Vzz_1e21_V_per_m2": -16.4, "asymmetry": 0.57}, "Se": {"Vzz_1e21_V_per_m2": -7.36, "asymmetry": 0.59}}}, "ground_state": {"method": "r²SCAN+rVV10", "program": "dft", "energy_above_hull_meV_per_atom": 112, "magnetic_order": "none"}, "notes_on_the_results": {"notes": ["By Löwdin's projections, Ag's d orbitals hold 9.81 electrons, and dxy + dx²−y² − (dxz + dyz)/2 − dz² is −0.08, with z along the axis of Vzz. These counts move charge from anions to cations, so they compare only between sites with like neighbours, and to about 0.03 electron. A positive imbalance makes Vzz more positive, but uneven p orbitals, which aren't counted, often outweigh it.", "At Sn and Se, a coarser mesh of k-points may change the gradient by up to a quarter, or by 0.04 × 10²¹ V/m² where it is small."]}, "run_times": {"this_property": ["r²SCAN+rVV10 single point with electric field gradients, 2 runs (12 atoms): 27 s (288 k-points) and 74 s (9×9×9 k-mesh) on 16 vCPUs (Intel Xeon).", "r²SCAN+rVV10 single point (12 atoms, 288 k-points): 36 s on 16 vCPUs (Intel Xeon).", "Together these used 37 vCPU-minutes."]}}